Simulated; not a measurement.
{"material": "amorphous Zn₆₉In₃₁ oxide", "nominal_atomic_percent": {"In": 14.39, "O": 53.6, "Zn": 32.02}, "how_its_cells_were_made": "The learned potential PET-MAD-S 1.6 cooled 6 melts of about 98 atoms (starting temperature 2800 to 2900 K) at 61 to 65 K/ps, with its pressure corrected to DFT's, to 45% of their starting temperature, and then to 300 K in a few ps. VASP, in r²SCAN+rVV10 without spin, then relaxed each glass's atoms and volume at 0 K. Springs kept the hot anions from pairing. So fast a quench leaves more disorder than a real glass has, and the composition may really crystallise or unmix.", "cell": "Number 3 of 6. One cell's values scatter about the glass's.", "atoms_in_the_cell": {"In": 14, "O": 52, "Zn": 31}, "structure": {"method": "A learned potential's quench, last relaxed in r²SCAN+rVV10 by our DFT code.", "cubic_cell_side_angstrom": 10.686, "positions_angstrom": {"In": [[2.51, 9.17, 2.66], [7.66, 8.59, 3.52], [7.3, 6.16, 6.61], [9.11, 0.27, 1.55], [4.06, 1.56, 4.34], [0.89, 4.28, 0.08], [4.81, 7.42, 8.28], [6.05, 3.49, 1.59], [3.12, 1.47, 0.57], [9.85, 3.95, 3.22], [2.21, 9.77, 8.06], [4.8, 7.02, 2.7], [7.78, 9.34, 7.08], [4.78, 9.46, 5.55]], "O": [[3.43, 6.27, 9.43], [9.23, 2.42, 8.72], [2.74, 0.94, 7.33], [1.28, 4.22, 3.56], [3.91, 8.23, 1.31], [0.13, 10.35, 7.52], [2.9, 2.14, 2.61], [1.25, 8.01, 8.69], [2.81, 10.22, 9.99], [8.01, 6.92, 4.78], [9.86, 4.61, 5.28], [8.8, 7.6, 7.63], [1.61, 2.44, 10.16], [7.72, 0.1, 8.49], [0.5, 0.44, 4.67], [3.44, 8.47, 6.88], [8.85, 7.12, 0.08], [4.39, 3.23, 0.37], [7.61, 1.64, 0.73], [9.66, 9.19, 2.77], [1.65, 0.09, 1.67], [8.47, 9.88, 5.16], [2.26, 5.3, 1.23], [9.77, 4.07, 1.02], [1.23, 8.05, 1.21], [5.86, 1.98, 3.22], [6.96, 6.9, 2.11], [6.12, 8.17, 6.73], [0.34, 5.25, 9.03], [4.9, 4.97, 2.73], [3.5, 3.39, 5.08], [9.8, 1.77, 2.91], [5.6, 8.53, 3.9], [7.15, 4.41, 0.03], [7.31, 9.71, 1.7], [5.32, 0.77, 5.95], [3.67, 3.52, 8.01], [6.21, 4.7, 5.4], [9.99, 10.29, 10.52], [2.53, 5.65, 6.46], [7.72, 4.06, 2.93], [5.88, 8.45, 9.72], [10.09, 6.22, 2.83], [0.75, 2.93, 6.81], [8.32, 4.92, 7.96], [3.32, 10.27, 4.23], [0.42, 7.86, 5.54], [8.28, 2.28, 5.75], [6.14, 2.36, 8.51], [2.75, 7.27, 3.66], [5.05, 0.51, 0.46], [5.6, 5.56, 7.85]], "Zn": [[6.92, 3.03, 4.61], [9.34, 6.26, 9.07], [6.21, 0.55, 2.0], [2.6, 7.03, 0.29], [10.05, 7.72, 1.5], [1.61, 4.11, 5.5], [1.96, 2.65, 8.28], [1.81, 6.16, 8.19], [4.51, 9.43, 10.59], [10.45, 9.35, 4.55], [7.67, 1.82, 7.47], [6.67, 4.23, 8.84], [2.35, 7.32, 5.56], [4.05, 4.43, 9.66], [9.25, 1.04, 4.73], [7.18, 8.12, 0.4], [3.16, 4.06, 2.88], [9.93, 6.46, 4.83], [8.29, 5.55, 1.2], [8.66, 3.03, 10.45], [1.36, 6.1, 2.81], [6.9, 5.6, 3.77], [4.55, 1.84, 7.42], [1.12, 1.38, 3.04], [1.07, 9.68, 0.09], [9.67, 3.74, 7.09], [10.55, 8.34, 7.41], [1.0, 1.07, 6.35], [6.51, 0.99, 9.87], [4.37, 4.58, 6.4], [9.73, 0.57, 8.91]]}}, "density": {"method": "The volume that VASP's r²SCAN+rVV10 gave after the learned potential's quench.", "known_error": "It was 4% from the measured density (root mean square) in 45 oxide glasses and dense films.", "g_per_cm3": 6.08}, "thermal_conductivity": {"method": "Calculated by the harmonic theory of Allen and Feldman, in r²SCAN+rVV10 without spin, by our plane-wave PAW DFT code. That relaxed the cell's atoms again at its volume, to 0.003 eV/Å, and found its force constants by perturbation theory, at 500 eV and Γ. They were interpolated to 4×4×4 wavevectors, with the long-ranged forces of the Born charges. A mode's diffusivity sums its couplings to the others by the heat flux, and we gave that sum's delta function a Gaussian's standard deviation of 0.96 meV, which is four spacings of the lower half of the modes. The modes have Bose–Einstein statistics, and the structure is frozen at every temperature. Anharmonicity, the long free paths of sound waves, any electrons' heat and a film's interfaces are left out.", "known_error": "It usually reads low, and it failed its check on films. For about 55 bulk oxide glasses at room temperature, it gave a median 0.8 of the measured value, and 0.65 to 1.1 for eight in ten. About a quarter of those were measured as diffusivities, which we multiplied by our own heat capacities. For 19 oxide and nitride films the median was 0.8 too, but that range was 0.5 to 1.6, and it predicted the changes between one laboratory's films no better than assuming none. In–Zn and In–Ga–Zn oxides read 0.45 to 0.75, and no oxide of Hf or Zr could be checked. Other temperatures are nearly unchecked, and the cold values can be much lower still, as Si₃N₄'s was at 100 K.", "cautions": ["Some of these results are doubtful; see the notes after them."], "at_300_k_w_per_m_k": 0.77, "along_x_y_and_z_at_300_k_w_per_m_k": [0.785, 0.777, 0.746], "by_temperature_w_per_m_k": {"100 K": 0.463, "150 K": 0.59, "200 K": 0.674, "250 K": 0.731, "300 K": 0.77, "400 K": 0.816, "500 K": 0.84, "600 K": 0.855}, "notes_on_the_results": {"cautions": ["In this cell, some interpolated modes away from Γ are imaginary, and are left out."]}}, "dielectric_response": {"method": "Perturbation theory in r²SCAN+rVV10 by our DFT code, on a shifted 2×2×2 mesh, with the ions' part from the harmonic modes at Γ. One soft mode can dominate that part in a cell.", "known_error": "These weren't themselves checked against measurements. In 356 oxide cells both constants were a median 2% above those of a method in VASP, whose static constant erred by about 25% against measured oxides. That one was 1.6 to 1.8 times too high for five of nine films with much La or Zr, and only 0.4 to 0.6 of the four highest measured constants, those of Nb₂O₅, SrTa₂O₆, LaLuO₃ and a bismuth borate.", "electronic_dielectric_constant": 4.58, "static_dielectric_constant": 18.8, "mean_born_charges_e": {"In": 3.15, "O": -2.11, "Zn": 2.11}}, "run_times": ["r²SCAN+rVV10 relaxation, perturbation theory with a field and Allen–Feldman sums in our DFT code (97 atoms): 761 s on 16 vCPUs (AMD EPYC)."]}